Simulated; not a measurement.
{"material": "amorphous Al₀.₅Si₀.₅O₁.₅N₀.₁₇ on 4H-SiC", "family": "amorphous insulators on GaN and silicon carbide", "design": {"channel": "4H-SiC", "host": "Al", "guest": "Si", "share": 0.5, "nitrogen": 0.1}, "what": "one periodic stack of amorphous Al₀.₅Si₀.₅O₁.₅N₀.₁₇ and 4H-SiC(0001), with two interfaces", "formula": "Al21C120H24N7O75Si141", "method": "Quenched from the melt with the learned potential PET-MAD, and partly relaxed in r²SCAN with the channel's inner planes held. The barriers use this stack's line-up, HSE06 edges for the channel, and dielectric-dependent PBE0 edges for the vibrating glass. The channel is two mirrored halves, whose backs are capped with hydrogen and face each other across a gap.", "check_against_measurements": {"summary": "Barriers for holes were compared with 18 photoemission values from three groups, mostly of simple oxides on GaN. A change of insulator within one group's values was 0.63 eV off, against 1.03 eV for predicting no change, but among the metal oxides alone it was hardly better than predicting no change. Barriers for electrons failed the same check (1.6 eV off, no better than no change), and oxynitrides, the interface's own dipole and the other properties are unchecked.", "properties": {"barrier for holes": {"bar": "missed, with an error in a change of 0.63 eV, where 0.5 was allowed and predicting no change gives 1.03", "least_change_taken_as_resolved": "0.65 eV"}}, "failed": {"barrier for electrons": "an error in a change of 1.63 eV, against a bar of 0.50 and 1.60 for predicting no change"}}, "known_limit": "Against 12 measured cases on GaN and SiC, ten of this method's conduction edges were within about 0.8 eV, as often high as low. MgO's was about 3 eV too low, and that of an oxide of Al and Ti 1.5 eV too high. So a change in the barrier for electrons between insulators was no better than predicting none.", "caveats": ["By our own rule, a cell is partly crystallised if its cations' strongest Bragg peak is over half a perfect crystal's. Glassy ones have 0.15 to 0.4 of it, and some lie between.", "The hybrid's gaps of these glasses can miss those of real films by about 2 eV either way. Silica's is 9.9 eV against a measured 8.9 (Afanas'ev and Stesmans, 2000), and MgO's barriers on GaN are 2.3 eV for holes and 0.1 for electrons, against a measured 1.2 and 2.8 (Supardan and colleagues, 2019)."], "against_photoemission": "This very pair wasn't compared. In the check's Al₂O₃ on 4H-SiC, the insulator's conduction edge over the channel's valence edge is 0.82 eV below one group's measured value, and the barrier for holes is 0.71 eV above one group's measured value. In the check's Al₂Hf₂O₇ on 4H-SiC, the insulator's conduction edge over the channel's valence edge is 0.24 eV below one group's measured value, and the barrier for holes is 1.01 eV above one group's measured value. In the check's SiO₂ on 4H-SiC, the insulator's conduction edge over the channel's valence edge is 0.13 eV above one group's measured value, and the barrier for holes is 0.88 eV above one group's measured value. Nitrogen moves the valence edge, and this design may miss by another amount.", "quench_ps": 13.8, "partly_crystallised": false, "strongest_bragg_peak_of_the_cations": 0.225, "barriers_ev": {"electrons": 2.081, "holes": 2.275}, "r2scan_gap_at_one_k_point_ev": 2.094, "largest_force_left_ev_angstrom": 0.119, "structure_from_learned_potential": {"lattice_angstrom": [[9.228, 5.328, 0.0], [-9.228, 5.328, 0.0], [0.0, 0.0, 47.082]], "sites_fractional": [["Si", 0.0007, 0.5035, 0.5807], ["Si", 0.1645, 0.8335, 0.5812], ["Si", 0.0034, 0.004, 0.5822], ["Si", 0.1673, 0.341, 0.5825], ["Si", 0.3358, 0.6765, 0.5807], ["Si", 0.3315, 0.1702, 0.5837], ["Si", 0.5046, 0.5126, 0.5831], ["Si", 0.6812, 0.842, 0.5825], ["Si", 0.5052, 0.0013, 0.5806], ["Si", 0.6664, 0.3332, 0.581], ["Si", 0.8377, 0.6685, 0.5819], ["Si", 0.8345, 0.1688, 0.5828], ["C", 0.1676, 0.6699, 0.5673], ["C", 0.3357, 0.0027, 0.5703], ["C", 0.1682, 0.1722, 0.5692], ["C", 0.3353, 0.5066, 0.5695], ["C", 0.5079, 0.8374, 0.5684], ["C", 0.4995, 0.3388, 0.5707], ["C", 0.6722, 0.6711, 0.5688], ["C", 0.8403, 0.0073, 0.5685], ["C", 0.6681, 0.1678, 0.5679], ["C", 0.8322, 0.5003, 0.568], ["C", 0.0009, 0.8375, 0.5682], ["C", 0.9999, 0.3359, 0.5691], ["Si", 0.1667, 0.6671, 0.5279], ["Si", 0.3336, 0.0005, 0.529], ["Si", 0.1667, 0.1677, 0.5289], ["Si", 0.3337, 0.501, 0.5288], ["Si", 0.5018, 0.8341, 0.5283], ["Si", 0.4996, 0.3346, 0.5293], ["Si", 0.6677, 0.6673, 0.5287], ["Si", 0.8346, 0.0012, 0.5286], ["Si", 0.6671, 0.1664, 0.5282], ["Si", 0.8328, 0.5, 0.5283], ["Si", 0.9997, 0.834, 0.5284], ["Si", 0.9997, 0.3332, 0.5287], ["C", 0.1667, 0.5, 0.5153], ["C", 0.3333, 0.8333, 0.5153], ["C", 0.1667, 1.0, 0.5153], ["C", 0.3333, 0.3333, 0.5153], ["C", 0.5, 0.6667, 0.5153], ["C", 0.5, 0.1667, 0.5153], ["C", 0.6667, 0.5, 0.5153], ["C", 0.8333, 0.8333, 0.5153], ["C", 0.6667, 1.0, 0.5153], ["C", 0.8333, 0.3333, 0.5153], ["C", 0.0, 0.6667, 0.5153], ["C", 0.0, 0.1667, 0.5153], ["Si", 0.1667, 0.5, 0.4751], ["Si", 0.3333, 0.8333, 0.4751], ["Si", 0.1667, 1.0, 0.4751], ["Si", 0.3333, 0.3333, 0.4751], ["Si", 0.5, 0.6667, 0.4751], ["Si", 0.5, 0.1667, 0.4751], ["Si", 0.6667, 0.5, 0.4751], ["Si", 0.8333, 0.8333, 0.4751], ["Si", 0.6667, 1.0, 0.4751], ["Si", 0.8333, 0.3333, 0.4751], ["Si", 0.0, 0.6667, 0.4751], ["Si", 0.0, 0.1667, 0.4751], ["C", 0.1667, 0.6667, 0.4617], ["C", 0.3333, 0.0, 0.4617], ["C", 0.1667, 0.1667, 0.4617], ["C", 0.3333, 0.5, 0.4617], ["C", 0.5, 0.8333, 0.4617], ["C", 0.5, 0.3333, 0.4617], ["C", 0.6667, 0.6667, 0.4617], ["C", 0.8333, 0.0, 0.4617], ["C", 0.6667, 0.1667, 0.4617], ["C", 0.8333, 0.5, 0.4617], ["C", 0.0, 0.8333, 0.4617], ["C", 0.0, 0.3333, 0.4617], ["Si", 0.1667, 0.6667, 0.4216], ["Si", 0.3333, 0.0, 0.4216], ["Si", 0.1667, 0.1667, 0.4216], ["Si", 0.3333, 0.5, 0.4216], ["Si", 0.5, 0.8333, 0.4216], ["Si", 0.5, 0.3333, 0.4216], ["Si", 0.6667, 0.6667, 0.4216], ["Si", 0.8333, 0.0, 0.4216], ["Si", 0.6667, 0.1667, 0.4216], ["Si", 0.8333, 0.5, 0.4216], ["Si", 0.0, 0.8333, 0.4216], ["Si", 0.0, 0.3333, 0.4216], ["C", 1.0, 0.5, 0.4084], ["C", 0.1667, 0.8333, 0.4084], ["C", 0.0, 0.0, 0.4084], ["C", 0.1667, 0.3333, 0.4084], ["C", 0.3333, 0.6667, 0.4084], ["C", 0.3333, 0.1667, 0.4084], ["C", 0.5, 0.5, 0.4084], ["C", 0.6667, 0.8333, 0.4084], ["C", 0.5, 1.0, 0.4084], ["C", 0.6667, 0.3333, 0.4084], ["C", 0.8333, 0.6667, 0.4084], ["C", 0.8333, 0.1667, 0.4084], ["Si", 1.0, 0.5, 0.3681], ["Si", 0.1667, 0.8333, 0.3681], ["Si", 0.0, 0.0, 0.3681], ["Si", 0.1667, 0.3333, 0.3681], ["Si", 0.3333, 0.6667, 0.3681], ["Si", 0.3333, 0.1667, 0.3681], ["Si", 0.5, 0.5, 0.3681], ["Si", 0.6667, 0.8333, 0.3681], ["Si", 0.5, 1.0, 0.3681], ["Si", 0.6667, 0.3333, 0.3681], ["Si", 0.8333, 0.6667, 0.3681], ["Si", 0.8333, 0.1667, 0.3681], ["C", 0.1667, 0.6667, 0.3547], ["C", 0.3333, 0.0, 0.3547], ["C", 0.1667, 0.1667, 0.3547], ["C", 0.3333, 0.5, 0.3547], ["C", 0.5, 0.8333, 0.3547], ["C", 0.5, 0.3333, 0.3547], ["C", 0.6667, 0.6667, 0.3547], ["C", 0.8333, 0.0, 0.3547], ["C", 0.6667, 0.1667, 0.3547], ["C", 0.8333, 0.5, 0.3547], ["C", 0.0, 0.8333, 0.3547], ["C", 0.0, 0.3333, 0.3547], ["H", 0.1667, 0.6667, 0.332], ["H", 0.3333, 0.0, 0.332], ["H", 0.1667, 0.1667, 0.332], ["H", 0.3333, 0.5, 0.332], ["H", 0.5, 0.8333, 0.332], ["H", 0.5, 0.3333, 0.332], ["H", 0.6667, 0.6667, 0.332], ["H", 0.8333, 0.0, 0.332], ["H", 0.6667, 0.1667, 0.332], ["H", 0.8333, 0.5, 0.332], ["H", 0.0, 0.8333, 0.332], ["H", 0.0, 0.3333, 0.332], ["Si", 0.0039, 0.4994, 0.999], ["Si", 0.1617, 0.8316, 0.9996], ["Si", 0.9982, 0.9977, 0.998], ["Si", 0.1677, 0.333, 0.0004], ["Si", 0.3312, 0.6735, 0.9979], ["Si", 0.3291, 0.1674, 0.0002], ["Si", 0.4972, 0.5021, 0.0019], ["Si", 0.6696, 0.8379, 0.9993], ["Si", 0.4981, 0.0032, 0.0005], ["Si", 0.6624, 0.3329, 0.0015], ["Si", 0.8254, 0.6608, 0.9997], ["Si", 0.8381, 0.1679, 0.9988], ["C", 0.1641, 0.6672, 0.0133], ["C", 0.3293, 0.9994, 0.0134], ["C", 0.1638, 0.1652, 0.0133], ["C", 0.3312, 0.5039, 0.0126], ["C", 0.5, 0.8361, 0.0122], ["C", 0.4977, 0.3336, 0.0144], ["C", 0.6651, 0.6682, 0.0138], ["C", 0.8357, 0.0027, 0.0133], ["C", 0.669, 0.1689, 0.0126], ["C", 0.8333, 0.4977, 0.0123], ["C", 0.9939, 0.8297, 0.0122], ["C", 0.001, 0.3341, 0.013], ["Si", 0.1664, 0.6668, 0.0532], ["Si", 0.3322, 0.9994, 0.0534], ["Si", 0.1658, 0.1659, 0.0534], ["Si", 0.3327, 0.5011, 0.0532], ["Si", 0.4998, 0.8337, 0.0529], ["Si", 0.4995, 0.333, 0.0541], ["Si", 0.667, 0.6676, 0.0536], ["Si", 0.8343, 0.0007, 0.0531], ["Si", 0.6675, 0.1671, 0.0534], ["Si", 0.8337, 0.4996, 0.0533], ["Si", 0.9985, 0.8328, 0.0529], ["Si", 0.0001, 0.3333, 0.0533], ["C", 0.1667, 0.5, 0.0667], ["C", 0.3333, 0.8333, 0.0667], ["C", 0.1667, 1.0, 0.0667], ["C", 0.3333, 0.3333, 0.0667], ["C", 0.5, 0.6667, 0.0667], ["C", 0.5, 0.1667, 0.0667], ["C", 0.6667, 0.5, 0.0667], ["C", 0.8333, 0.8333, 0.0667], ["C", 0.6667, 1.0, 0.0667], ["C", 0.8333, 0.3333, 0.0667], ["C", 0.0, 0.6667, 0.0667], ["C", 0.0, 0.1667, 0.0667], ["Si", 0.1667, 0.5, 0.107], ["Si", 0.3333, 0.8333, 0.107], ["Si", 0.1667, 1.0, 0.107], ["Si", 0.3333, 0.3333, 0.107], ["Si", 0.5, 0.6667, 0.107], ["Si", 0.5, 0.1667, 0.107], ["Si", 0.6667, 0.5, 0.107], ["Si", 0.8333, 0.8333, 0.107], ["Si", 0.6667, 1.0, 0.107], ["Si", 0.8333, 0.3333, 0.107], ["Si", 0.0, 0.6667, 0.107], ["Si", 0.0, 0.1667, 0.107], ["C", 0.1667, 0.6667, 0.1204], ["C", 0.3333, 0.0, 0.1204], ["C", 0.1667, 0.1667, 0.1204], ["C", 0.3333, 0.5, 0.1204], ["C", 0.5, 0.8333, 0.1204], ["C", 0.5, 0.3333, 0.1204], ["C", 0.6667, 0.6667, 0.1204], ["C", 0.8333, 0.0, 0.1204], ["C", 0.6667, 0.1667, 0.1204], ["C", 0.8333, 0.5, 0.1204], ["C", 0.0, 0.8333, 0.1204], ["C", 0.0, 0.3333, 0.1204], ["Si", 0.1667, 0.6667, 0.1604], ["Si", 0.3333, 0.0, 0.1604], ["Si", 0.1667, 0.1667, 0.1604], ["Si", 0.3333, 0.5, 0.1604], ["Si", 0.5, 0.8333, 0.1604], ["Si", 0.5, 0.3333, 0.1604], ["Si", 0.6667, 0.6667, 0.1604], ["Si", 0.8333, 0.0, 0.1604], ["Si", 0.6667, 0.1667, 0.1604], ["Si", 0.8333, 0.5, 0.1604], ["Si", 0.0, 0.8333, 0.1604], ["Si", 0.0, 0.3333, 0.1604], ["C", 1.0, 0.5, 0.1737], ["C", 0.1667, 0.8333, 0.1737], ["C", 0.0, 0.0, 0.1737], ["C", 0.1667, 0.3333, 0.1737], ["C", 0.3333, 0.6667, 0.1737], ["C", 0.3333, 0.1667, 0.1737], ["C", 0.5, 0.5, 0.1737], ["C", 0.6667, 0.8333, 0.1737], ["C", 0.5, 1.0, 0.1737], ["C", 0.6667, 0.3333, 0.1737], ["C", 0.8333, 0.6667, 0.1737], ["C", 0.8333, 0.1667, 0.1737], ["Si", 1.0, 0.5, 0.2139], ["Si", 0.1667, 0.8333, 0.2139], ["Si", 0.0, 0.0, 0.2139], ["Si", 0.1667, 0.3333, 0.2139], ["Si", 0.3333, 0.6667, 0.2139], ["Si", 0.3333, 0.1667, 0.2139], ["Si", 0.5, 0.5, 0.2139], ["Si", 0.6667, 0.8333, 0.2139], ["Si", 0.5, 1.0, 0.2139], ["Si", 0.6667, 0.3333, 0.2139], ["Si", 0.8333, 0.6667, 0.2139], ["Si", 0.8333, 0.1667, 0.2139], ["C", 0.1667, 0.6667, 0.2273], ["C", 0.3333, 0.0, 0.2273], ["C", 0.1667, 0.1667, 0.2273], ["C", 0.3333, 0.5, 0.2273], ["C", 0.5, 0.8333, 0.2273], ["C", 0.5, 0.3333, 0.2273], ["C", 0.6667, 0.6667, 0.2273], ["C", 0.8333, 0.0, 0.2273], ["C", 0.6667, 0.1667, 0.2273], ["C", 0.8333, 0.5, 0.2273], ["C", 0.0, 0.8333, 0.2273], ["C", 0.0, 0.3333, 0.2273], ["H", 0.1667, 0.6667, 0.25], ["H", 0.3333, 0.0, 0.25], ["H", 0.1667, 0.1667, 0.25], ["H", 0.3333, 0.5, 0.25], ["H", 0.5, 0.8333, 0.25], ["H", 0.5, 0.3333, 0.25], ["H", 0.6667, 0.6667, 0.25], ["H", 0.8333, 0.0, 0.25], ["H", 0.6667, 0.1667, 0.25], ["H", 0.8333, 0.5, 0.25], ["H", 0.0, 0.8333, 0.25], ["H", 0.0, 0.3333, 0.25], ["O", 0.8583, 0.6619, 0.6166], ["Si", 0.4253, 0.8389, 0.6378], ["O", 0.1095, 0.0721, 0.8631], ["O", 0.4448, 0.0592, 0.7048], ["O", 0.8575, 0.1706, 0.9637], ["Si", 0.8089, 0.3753, 0.8843], ["Al", 0.3147, 0.0643, 0.7767], ["O", 0.6273, 0.3046, 0.8777], ["O", 0.6076, 0.8217, 0.8641], ["N", 0.0043, 0.9988, 0.9608], ["Al", 0.0497, 0.3585, 0.9413], ["Si", 0.2006, 0.511, 0.8819], ["O", 0.3185, 0.6894, 0.9642], ["O", 0.3729, 0.5735, 0.8729], ["O", 0.6929, 0.0245, 0.7298], ["Al", 0.2273, 0.4245, 0.7368], ["Al", 0.8569, 0.0264, 0.6399], ["O", 0.9604, 0.5168, 0.7138], ["Al", 0.0683, 0.8862, 0.9376], ["O", 0.4874, 0.1184, 0.7666], ["Si", 0.955, 0.683, 0.9014], ["O", 0.4937, 0.3291, 0.687], ["O", 0.1149, 0.7133, 0.7617], ["O", 0.3095, 0.1604, 0.6178], ["O", 0.9067, 0.7872, 0.9163], ["O", 0.0024, 0.5227, 0.6149], ["O", 0.1658, 0.3568, 0.6169], ["O", 0.3366, 0.8814, 0.6578], ["O", 0.033, 0.1709, 0.6556], ["O", 0.2416, 0.5693, 0.7161], ["Al", 0.1263, 0.126, 0.7429], ["O", 0.3593, 0.2935, 0.8859], ["O", 0.0073, 0.0108, 0.6179], ["O", 0.2073, 0.9838, 0.7426], ["O", 0.8447, 0.8388, 0.8348], ["O", 0.9569, 0.0241, 0.7263], ["O", 0.793, 0.62, 0.965], ["Si", 0.8022, 0.7025, 0.8535], ["O", 0.8531, 0.0671, 0.8651], ["Al", 0.1636, 0.1685, 0.9446], ["Al", 0.9614, 0.0261, 0.8405], ["O", 0.2555, 0.28, 0.7179], ["N", 0.9468, 0.6937, 0.8649], ["O", 0.524, 0.001, 0.6181], ["Al", 0.0988, 0.5948, 0.6897], ["O", 0.5012, 0.0387, 0.9664], ["Si", 0.1691, 0.7475, 0.7951], ["O", 0.6769, 0.6783, 0.6655], ["O", 0.1466, 0.8197, 0.9647], ["O", 0.229, 0.1697, 0.7765], ["Al", 0.6376, 0.79, 0.6864], ["Si", 0.0039, 0.663, 0.6301], ["O", 0.9263, 0.2357, 0.7061], ["Al", 0.5412, 0.4243, 0.8854], ["Si", 0.5121, 0.1265, 0.8864], ["Si", 0.343, 0.5814, 0.7982], ["O", 0.7422, 0.9674, 0.9134], ["O", 0.2361, 0.4209, 0.8081], ["Al", 0.1719, 0.6527, 0.9411], ["O", 0.0376, 0.2015, 0.9216], ["Al", 0.861, 0.3413, 0.7189], ["O", 0.0267, 0.664, 0.6627], ["N", 0.1585, 0.5106, 0.9164], ["Al", 0.2884, 0.9545, 0.6851], ["Si", 0.6772, 0.1771, 0.6314], ["O", 0.8577, 0.5083, 0.9064], ["Al", 0.4015, 0.7039, 0.7344], ["Si", 0.1386, 0.3503, 0.6516], ["Si", 0.3255, 0.268, 0.6876], ["Si", 0.2452, 0.1206, 0.8834], ["Al", 0.1344, 0.2529, 0.7931], ["N", 0.8155, 0.1569, 0.6195], ["O", 0.9922, 0.122, 0.8106], ["O", 0.3408, 0.7119, 0.6148], ["Si", 0.4764, 0.1633, 0.9523], ["O", 0.1656, 0.3221, 0.9652], ["O", 0.8449, 0.2642, 0.8992], ["O", 0.3647, 0.5696, 0.7626], ["O", 0.5151, 0.551, 0.6175], ["O", 0.3813, 0.8563, 0.7421], ["O", 0.4994, 0.15, 0.9196], ["Al", 0.1661, 0.1214, 0.6407], ["O", 0.2872, 0.6967, 0.7999], ["O", 0.5114, 0.7703, 0.6553], ["O", 0.6566, 0.1874, 0.6641], ["O", 0.8798, 0.4274, 0.8529], ["O", 0.1794, 0.793, 0.705], ["O", 0.6782, 0.2623, 0.7231], ["O", 0.0212, 0.4934, 0.9637], ["O", 0.6899, 0.8543, 0.9655], ["O", 0.4844, 0.6487, 0.8191], ["O", 0.1388, 0.8123, 0.6154], ["O", 0.1573, 0.6171, 0.8625], ["Si", 0.6394, 0.4972, 0.9515], ["O", 0.0293, 0.6408, 0.8146], ["Al", 0.578, 0.2301, 0.6922], ["O", 0.3541, 0.0604, 0.8725], ["Si", 0.6099, 0.6959, 0.6367], ["N", 0.6287, 0.5833, 0.8603], ["O", 0.2357, 0.09, 0.6749], ["O", 0.2345, 0.917, 0.8001], ["O", 0.6588, 0.3023, 0.6154], ["O", 0.1143, 0.749, 0.9163], ["Si", 0.0123, 0.5938, 0.8475], ["Al", 0.8293, 0.9997, 0.9463], ["Al", 0.974, 0.2158, 0.8876], ["O", 0.5512, 0.7326, 0.717], ["O", 0.7847, 0.9722, 0.6798], ["O", 0.1174, 0.4703, 0.6656], ["O", 0.6072, 0.4836, 0.919], ["N", 0.7115, 0.85, 0.6182], ["N", 0.3321, 0.1737, 0.9634], ["Al", 0.5501, 0.0661, 0.7375], ["O", 0.2851, 0.3445, 0.6621], ["O", 0.5074, 0.501, 0.9673], ["Si", 0.8411, 0.0641, 0.7127], ["O", 0.1839, 0.0558, 0.916], ["Si", 0.2134, 0.8338, 0.7386], ["Si", 0.5149, 0.6565, 0.8532], ["Si", 0.6945, 0.9694, 0.8817], ["O", 0.1094, 0.3509, 0.8684], ["O", 0.0973, 0.2838, 0.757], ["O", 0.6298, 0.3323, 0.9639], ["O", 0.5904, 0.0398, 0.8775]]}, "structure_after_r2scan": {"lattice_angstrom": [[9.228, 5.328, 0.0], [-9.228, 5.328, 0.0], [0.0, 0.0, 47.082]], "sites_fractional": [["Si", 1.0, 0.5004, 0.5807], ["Si", 0.1629, 0.8299, 0.5814], ["Si", 0.0018, 0.9996, 0.5819], ["Si", 0.1669, 0.3377, 0.5828], ["Si", 0.3345, 0.6728, 0.5806], ["Si", 0.3299, 0.1666, 0.584], ["Si", 0.503, 0.5088, 0.5829], ["Si", 0.6791, 0.8378, 0.5826], ["Si", 0.5032, 0.9978, 0.5807], ["Si", 0.6656, 0.3296, 0.5815], ["Si", 0.8362, 0.6647, 0.582], ["Si", 0.8338, 0.1653, 0.583], ["C", 0.1669, 0.6672, 0.5674], ["C", 0.3343, 0.9997, 0.5704], ["C", 0.1671, 0.1692, 0.5693], ["C", 0.3341, 0.5033, 0.5695], ["C", 0.5064, 0.8346, 0.5685], ["C", 0.4989, 0.3356, 0.571], ["C", 0.6709, 0.6677, 0.5688], ["C", 0.8387, 0.0038, 0.5685], ["C", 0.667, 0.1647, 0.5681], ["C", 0.831, 0.4968, 0.5681], ["C", 0.9999, 0.834, 0.5682], ["C", 0.9996, 0.3331, 0.5693], ["Si", 0.1665, 0.6666, 0.528], ["Si", 0.3333, 0.9999, 0.5291], ["Si", 0.1665, 0.1672, 0.529], ["Si", 0.3333, 0.5004, 0.5289], ["Si", 0.5017, 0.8337, 0.5284], ["Si", 0.4995, 0.334, 0.5294], ["Si", 0.6677, 0.6668, 0.5287], ["Si", 0.8344, 0.0008, 0.5286], ["Si", 0.667, 0.166, 0.5283], ["Si", 0.8324, 0.4992, 0.5284], ["Si", 0.9995, 0.8334, 0.5284], ["Si", 0.9996, 0.3327, 0.5288], ["C", 0.1667, 0.5, 0.5153], ["C", 0.3333, 0.8333, 0.5153], ["C", 0.1667, 1.0, 0.5153], ["C", 0.3333, 0.3333, 0.5153], ["C", 0.5, 0.6667, 0.5153], ["C", 0.5, 0.1667, 0.5153], ["C", 0.6667, 0.5, 0.5153], ["C", 0.8333, 0.8333, 0.5153], ["C", 0.6667, 1.0, 0.5153], ["C", 0.8333, 0.3333, 0.5153], ["C", 0.0, 0.6667, 0.5153], ["C", 0.0, 0.1667, 0.5153], ["Si", 0.1667, 0.5, 0.4751], ["Si", 0.3333, 0.8333, 0.4751], ["Si", 0.1667, 1.0, 0.4751], ["Si", 0.3333, 0.3333, 0.4751], ["Si", 0.5, 0.6667, 0.4751], ["Si", 0.5, 0.1667, 0.4751], ["Si", 0.6667, 0.5, 0.4751], ["Si", 0.8333, 0.8333, 0.4751], ["Si", 0.6667, 1.0, 0.4751], ["Si", 0.8333, 0.3333, 0.4751], ["Si", 0.0, 0.6667, 0.4751], ["Si", 0.0, 0.1667, 0.4751], ["C", 0.1667, 0.6667, 0.4617], ["C", 0.3333, 0.0, 0.4617], ["C", 0.1667, 0.1667, 0.4617], ["C", 0.3333, 0.5, 0.4617], ["C", 0.5, 0.8333, 0.4617], ["C", 0.5, 0.3333, 0.4617], ["C", 0.6667, 0.6667, 0.4617], ["C", 0.8333, 0.0, 0.4617], ["C", 0.6667, 0.1667, 0.4617], ["C", 0.8333, 0.5, 0.4617], ["C", 0.0, 0.8333, 0.4617], ["C", 0.0, 0.3333, 0.4617], ["Si", 0.1667, 0.6667, 0.4216], ["Si", 0.3333, 0.0, 0.4216], ["Si", 0.1667, 0.1667, 0.4216], ["Si", 0.3333, 0.5, 0.4216], ["Si", 0.5, 0.8333, 0.4216], ["Si", 0.5, 0.3333, 0.4216], ["Si", 0.6667, 0.6667, 0.4216], ["Si", 0.8333, 0.0, 0.4216], ["Si", 0.6667, 0.1667, 0.4216], ["Si", 0.8333, 0.5, 0.4216], ["Si", 0.0, 0.8333, 0.4216], ["Si", 0.0, 0.3333, 0.4216], ["C", 1.0, 0.5, 0.4084], ["C", 0.1667, 0.8333, 0.4084], ["C", 0.0, 0.0, 0.4084], ["C", 0.1667, 0.3333, 0.4084], ["C", 0.3333, 0.6667, 0.4084], ["C", 0.3333, 0.1667, 0.4084], ["C", 0.5, 0.5, 0.4084], ["C", 0.6667, 0.8333, 0.4084], ["C", 0.5, 1.0, 0.4084], ["C", 0.6667, 0.3333, 0.4084], ["C", 0.8333, 0.6667, 0.4084], ["C", 0.8333, 0.1667, 0.4084], ["Si", 1.0, 0.5, 0.3681], ["Si", 0.1667, 0.8333, 0.3681], ["Si", 0.0, 0.0, 0.3681], ["Si", 0.1667, 0.3333, 0.3681], ["Si", 0.3333, 0.6667, 0.3681], ["Si", 0.3333, 0.1667, 0.3681], ["Si", 0.5, 0.5, 0.3681], ["Si", 0.6667, 0.8333, 0.3681], ["Si", 0.5, 1.0, 0.3681], ["Si", 0.6667, 0.3333, 0.3681], ["Si", 0.8333, 0.6667, 0.3681], ["Si", 0.8333, 0.1667, 0.3681], ["C", 0.1667, 0.6667, 0.3547], ["C", 0.3333, 0.0, 0.3547], ["C", 0.1667, 0.1667, 0.3547], ["C", 0.3333, 0.5, 0.3547], ["C", 0.5, 0.8333, 0.3547], ["C", 0.5, 0.3333, 0.3547], ["C", 0.6667, 0.6667, 0.3547], ["C", 0.8333, 0.0, 0.3547], ["C", 0.6667, 0.1667, 0.3547], ["C", 0.8333, 0.5, 0.3547], ["C", 0.0, 0.8333, 0.3547], ["C", 0.0, 0.3333, 0.3547], ["H", 0.1667, 0.6667, 0.332], ["H", 0.3333, 0.0, 0.332], ["H", 0.1667, 0.1667, 0.332], ["H", 0.3333, 0.5, 0.332], ["H", 0.5, 0.8333, 0.332], ["H", 0.5, 0.3333, 0.332], ["H", 0.6667, 0.6667, 0.332], ["H", 0.8333, 0.0, 0.332], ["H", 0.6667, 0.1667, 0.332], ["H", 0.8333, 0.5, 0.332], ["H", 0.0, 0.8333, 0.332], ["H", 0.0, 0.3333, 0.332], ["Si", 0.0035, 0.4976, 0.9993], ["Si", 0.1611, 0.8301, 0.9999], ["Si", 0.9975, 0.9945, 0.9985], ["Si", 0.1672, 0.3301, 0.0006], ["Si", 0.3305, 0.6708, 0.998], ["Si", 0.3296, 0.1659, 0.0005], ["Si", 0.4975, 0.5012, 0.0019], ["Si", 0.6697, 0.8376, 0.9993], ["Si", 0.4974, 0.0009, 0.0009], ["Si", 0.6621, 0.3311, 0.0018], ["Si", 0.8249, 0.6589, 0.9999], ["Si", 0.838, 0.1672, 0.9991], ["C", 0.1641, 0.6659, 0.0133], ["C", 0.3292, 0.9978, 0.0137], ["C", 0.1638, 0.1631, 0.0135], ["C", 0.3308, 0.5016, 0.0125], ["C", 0.4995, 0.8341, 0.0122], ["C", 0.4979, 0.3328, 0.0145], ["C", 0.665, 0.6677, 0.0137], ["C", 0.8357, 0.002, 0.0134], ["C", 0.6689, 0.1673, 0.0127], ["C", 0.8333, 0.496, 0.0124], ["C", 0.9932, 0.8274, 0.0127], ["C", 0.0012, 0.3327, 0.0133], ["Si", 0.1662, 0.6664, 0.0532], ["Si", 0.332, 0.9991, 0.0535], ["Si", 0.1657, 0.1655, 0.0534], ["Si", 0.3327, 0.5007, 0.0531], ["Si", 0.4996, 0.8331, 0.0528], ["Si", 0.4994, 0.3329, 0.0541], ["Si", 0.6669, 0.6677, 0.0535], ["Si", 0.8343, 0.0007, 0.0532], ["Si", 0.6676, 0.1669, 0.0534], ["Si", 0.8337, 0.4993, 0.0533], ["Si", 0.9981, 0.8321, 0.0531], ["Si", 0.0002, 0.333, 0.0533], ["C", 0.1667, 0.5, 0.0667], ["C", 0.3333, 0.8333, 0.0667], ["C", 0.1667, 1.0, 0.0667], ["C", 0.3333, 0.3333, 0.0667], ["C", 0.5, 0.6667, 0.0667], ["C", 0.5, 0.1667, 0.0667], ["C", 0.6667, 0.5, 0.0667], ["C", 0.8333, 0.8333, 0.0667], ["C", 0.6667, 1.0, 0.0667], ["C", 0.8333, 0.3333, 0.0667], ["C", 0.0, 0.6667, 0.0667], ["C", 0.0, 0.1667, 0.0667], ["Si", 0.1667, 0.5, 0.107], ["Si", 0.3333, 0.8333, 0.107], ["Si", 0.1667, 1.0, 0.107], ["Si", 0.3333, 0.3333, 0.107], ["Si", 0.5, 0.6667, 0.107], ["Si", 0.5, 0.1667, 0.107], ["Si", 0.6667, 0.5, 0.107], ["Si", 0.8333, 0.8333, 0.107], ["Si", 0.6667, 1.0, 0.107], ["Si", 0.8333, 0.3333, 0.107], ["Si", 0.0, 0.6667, 0.107], ["Si", 0.0, 0.1667, 0.107], ["C", 0.1667, 0.6667, 0.1204], ["C", 0.3333, 0.0, 0.1204], ["C", 0.1667, 0.1667, 0.1204], ["C", 0.3333, 0.5, 0.1204], ["C", 0.5, 0.8333, 0.1204], ["C", 0.5, 0.3333, 0.1204], ["C", 0.6667, 0.6667, 0.1204], ["C", 0.8333, 0.0, 0.1204], ["C", 0.6667, 0.1667, 0.1204], ["C", 0.8333, 0.5, 0.1204], ["C", 0.0, 0.8333, 0.1204], ["C", 0.0, 0.3333, 0.1204], ["Si", 0.1667, 0.6667, 0.1604], ["Si", 0.3333, 0.0, 0.1604], ["Si", 0.1667, 0.1667, 0.1604], ["Si", 0.3333, 0.5, 0.1604], ["Si", 0.5, 0.8333, 0.1604], ["Si", 0.5, 0.3333, 0.1604], ["Si", 0.6667, 0.6667, 0.1604], ["Si", 0.8333, 0.0, 0.1604], ["Si", 0.6667, 0.1667, 0.1604], ["Si", 0.8333, 0.5, 0.1604], ["Si", 0.0, 0.8333, 0.1604], ["Si", 0.0, 0.3333, 0.1604], ["C", 1.0, 0.5, 0.1737], ["C", 0.1667, 0.8333, 0.1737], ["C", 0.0, 0.0, 0.1737], ["C", 0.1667, 0.3333, 0.1737], ["C", 0.3333, 0.6667, 0.1737], ["C", 0.3333, 0.1667, 0.1737], ["C", 0.5, 0.5, 0.1737], ["C", 0.6667, 0.8333, 0.1737], ["C", 0.5, 1.0, 0.1737], ["C", 0.6667, 0.3333, 0.1737], ["C", 0.8333, 0.6667, 0.1737], ["C", 0.8333, 0.1667, 0.1737], ["Si", 1.0, 0.5, 0.2139], ["Si", 0.1667, 0.8333, 0.2139], ["Si", 0.0, 0.0, 0.2139], ["Si", 0.1667, 0.3333, 0.2139], ["Si", 0.3333, 0.6667, 0.2139], ["Si", 0.3333, 0.1667, 0.2139], ["Si", 0.5, 0.5, 0.2139], ["Si", 0.6667, 0.8333, 0.2139], ["Si", 0.5, 1.0, 0.2139], ["Si", 0.6667, 0.3333, 0.2139], ["Si", 0.8333, 0.6667, 0.2139], ["Si", 0.8333, 0.1667, 0.2139], ["C", 0.1667, 0.6667, 0.2273], ["C", 0.3333, 0.0, 0.2273], ["C", 0.1667, 0.1667, 0.2273], ["C", 0.3333, 0.5, 0.2273], ["C", 0.5, 0.8333, 0.2273], ["C", 0.5, 0.3333, 0.2273], ["C", 0.6667, 0.6667, 0.2273], ["C", 0.8333, 0.0, 0.2273], ["C", 0.6667, 0.1667, 0.2273], ["C", 0.8333, 0.5, 0.2273], ["C", 0.0, 0.8333, 0.2273], ["C", 0.0, 0.3333, 0.2273], ["H", 0.1667, 0.6667, 0.25], ["H", 0.3333, 0.0, 0.25], ["H", 0.1667, 0.1667, 0.25], ["H", 0.3333, 0.5, 0.25], ["H", 0.5, 0.8333, 0.25], ["H", 0.5, 0.3333, 0.25], ["H", 0.6667, 0.6667, 0.25], ["H", 0.8333, 0.0, 0.25], ["H", 0.6667, 0.1667, 0.25], ["H", 0.8333, 0.5, 0.25], ["H", 0.0, 0.8333, 0.25], ["H", 0.0, 0.3333, 0.25], ["O", 0.856, 0.657, 0.6167], ["Si", 0.4242, 0.8317, 0.6378], ["O", 0.1052, 0.0552, 0.8637], ["O", 0.4407, 0.0391, 0.7052], ["O", 0.8617, 0.1738, 0.9637], ["Si", 0.8045, 0.3614, 0.8846], ["Al", 0.3129, 0.0433, 0.777], ["O", 0.6236, 0.2911, 0.878], ["O", 0.6005, 0.8048, 0.8646], ["N", 0.0024, 0.9916, 0.9615], ["Al", 0.034, 0.3379, 0.9428], ["Si", 0.197, 0.49, 0.8826], ["O", 0.3166, 0.6826, 0.9642], ["O", 0.3701, 0.5546, 0.8736], ["O", 0.6907, 0.0033, 0.73], ["Al", 0.2221, 0.4018, 0.7374], ["Al", 0.8541, 0.0179, 0.6397], ["O", 0.9519, 0.4983, 0.7132], ["Al", 0.0643, 0.8773, 0.9386], ["O", 0.4853, 0.0952, 0.767], ["Si", 0.9571, 0.6693, 0.902], ["O", 0.4886, 0.3092, 0.6878], ["O", 0.1125, 0.6912, 0.762], ["O", 0.3064, 0.1543, 0.6181], ["O", 0.9086, 0.7745, 0.9164], ["O", 0.0008, 0.518, 0.615], ["O", 0.1672, 0.3496, 0.6174], ["O", 0.3325, 0.8703, 0.6578], ["O", 0.0325, 0.16, 0.6556], ["O", 0.2347, 0.5458, 0.7173], ["Al", 0.1234, 0.1052, 0.7436], ["O", 0.3553, 0.2792, 0.8865], ["O", 0.0034, 0.0009, 0.6177], ["O", 0.2044, 0.9617, 0.7429], ["O", 0.8415, 0.8232, 0.8362], ["O", 0.9544, 0.0035, 0.7269], ["O", 0.7913, 0.6163, 0.9653], ["Si", 0.8017, 0.6866, 0.8544], ["O", 0.8477, 0.0517, 0.8653], ["Al", 0.1623, 0.1593, 0.9454], ["Al", 0.9572, 0.0105, 0.8413], ["O", 0.2519, 0.259, 0.7186], ["N", 0.9478, 0.679, 0.8655], ["O", 0.5223, 0.9951, 0.6183], ["Al", 0.09, 0.5793, 0.6893], ["O", 0.5009, 0.0357, 0.9668], ["Si", 0.1673, 0.7262, 0.7954], ["O", 0.6727, 0.6664, 0.6651], ["O", 0.1448, 0.8204, 0.9654], ["O", 0.2266, 0.1478, 0.7771], ["Al", 0.6351, 0.7765, 0.6867], ["Si", 0.0009, 0.657, 0.6301], ["O", 0.9266, 0.2182, 0.7072], ["Al", 0.5369, 0.41, 0.8859], ["Si", 0.5089, 0.1133, 0.8867], ["Si", 0.3408, 0.5597, 0.7987], ["O", 0.7376, 0.9529, 0.9135], ["O", 0.234, 0.3995, 0.8087], ["Al", 0.1705, 0.632, 0.9407], ["O", 0.0212, 0.1781, 0.9227], ["Al", 0.8576, 0.3228, 0.7185], ["O", 0.0211, 0.6544, 0.6628], ["N", 0.1518, 0.4859, 0.9171], ["Al", 0.2831, 0.9375, 0.6857], ["Si", 0.6767, 0.1705, 0.6315], ["O", 0.8549, 0.4944, 0.9069], ["Al", 0.3965, 0.6802, 0.7347], ["Si", 0.1385, 0.3396, 0.6518], ["Si", 0.3212, 0.2518, 0.6879], ["Si", 0.2413, 0.1065, 0.884], ["Al", 0.1321, 0.2316, 0.7936], ["N", 0.8143, 0.1502, 0.6198], ["O", 0.9887, 0.102, 0.8109], ["O", 0.3403, 0.7055, 0.6148], ["Si", 0.4749, 0.1582, 0.9524], ["O", 0.1617, 0.3128, 0.9654], ["O", 0.8381, 0.249, 0.8997], ["O", 0.3617, 0.547, 0.763], ["O", 0.5123, 0.5453, 0.6174], ["O", 0.3781, 0.8338, 0.7423], ["O", 0.4982, 0.1407, 0.9198], ["Al", 0.1604, 0.1039, 0.6407], ["O", 0.2848, 0.6749, 0.8003], ["O", 0.5107, 0.764, 0.6556], ["O", 0.6544, 0.1745, 0.6644], ["O", 0.8762, 0.4119, 0.8534], ["O", 0.1771, 0.7732, 0.7052], ["O", 0.6755, 0.2409, 0.7235], ["O", 0.0204, 0.487, 0.964], ["O", 0.6935, 0.8592, 0.9658], ["O", 0.4821, 0.6282, 0.8196], ["O", 0.1362, 0.8071, 0.6157], ["O", 0.1544, 0.5969, 0.8634], ["Si", 0.6387, 0.4929, 0.9516], ["O", 0.0287, 0.6215, 0.8152], ["Al", 0.5733, 0.2107, 0.6929], ["O", 0.3497, 0.0455, 0.8733], ["Si", 0.6082, 0.6893, 0.6366], ["N", 0.6275, 0.5682, 0.8611], ["O", 0.2303, 0.0742, 0.675], ["O", 0.2332, 0.8957, 0.8003], ["O", 0.658, 0.2961, 0.6159], ["O", 0.1144, 0.7312, 0.9172], ["Si", 0.0111, 0.5771, 0.8482], ["Al", 0.8349, 0.9996, 0.9456], ["Al", 0.9659, 0.1992, 0.8883], ["O", 0.5456, 0.7112, 0.7168], ["O", 0.7848, 0.9582, 0.6802], ["O", 0.1111, 0.4567, 0.6657], ["O", 0.6047, 0.4722, 0.9192], ["N", 0.7102, 0.8437, 0.6184], ["N", 0.332, 0.1703, 0.9637], ["Al", 0.548, 0.0444, 0.7378], ["O", 0.2838, 0.3365, 0.6638], ["O", 0.5077, 0.4988, 0.9672], ["Si", 0.8403, 0.0456, 0.7132], ["O", 0.1806, 0.0447, 0.9167], ["Si", 0.2111, 0.8119, 0.7389], ["Si", 0.5121, 0.6392, 0.8538], ["Si", 0.689, 0.9534, 0.8819], ["O", 0.1056, 0.3299, 0.8691], ["O", 0.0938, 0.2614, 0.7577], ["O", 0.6287, 0.3281, 0.9641], ["O", 0.5855, 0.0249, 0.8781]]}, "definitions": "The barrier for holes is the channel's valence edge less the insulator's, and that for electrons is the insulator's conduction edge less the channel's. By our own rule, the glass's valence edge passes over one filled level for every 20 anions, which in oxides usually puts it 0.2 to 0.7 eV under the highest, and with nitrogen can put it further. Its conduction edge passes over up to as many empty levels that are spread over fewer than ten atoms.", "run_times": ["r²SCAN and HSE06 on the channel's crystal (8 atoms): 8 s on 16 vCPUs (Intel Xeon).", "melt, quench and vibrations of the glass with PET-MAD, 6 runs (123 atoms): 2,632 to 2,763 s each on 4 vCPUs (AMD EPYC).", "r²SCAN relaxation of the glass in the DFT code, 6 runs (123 atoms): 181 to 323 s each on 16 vCPUs (AMD EPYC, Intel Xeon).", "levels of the glass in the DFT code, once with HSE06 and twice with dielectric-dependent PBE0, 6 runs (123 atoms): 155 to 327 s each on 16 vCPUs (AMD EPYC).", "melt and quench of the insulator on the channel with PET-MAD, 10 runs (292 atoms): 1,118 to 3,068 s each on 16 vCPUs (AMD EPYC).", "r²SCAN relaxation of the stack in the DFT code, 10 runs (388 atoms): 164 to 486 s each on 16 vCPUs (AMD EPYC, Intel Xeon)."]}